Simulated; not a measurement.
{"formula": "Mn5C2", "space_group": "C2/c", "property": "magnetic moments under pressure", "method": {"name": "r²SCAN, from cells of slightly less and more volume with the shape and atoms relaxed, at 0 K", "program": "dft", "known_error": "In our tests of r²SCAN on three strongly magnetic metals, the net moment's fall with pressure was within 12% of the measured one in two of them, but three times too small in YFe₂, and in 29 crystals whose d ln m/d ln V was 1 or more, another meta-GGA found no magnetic order in half, and typically differed by a factor of two in the rest."}, "notes": ["r²SCAN can give V, Cr or Mn moments that are too large, or that the real metal lacks, and may then make it far too soft. In one test, on ten metals in which a third or more of the atoms were of those elements and had at least 1 μB, three bulk moduli were 24 to 43% below the measured ones, and the rest within 18%.", "The remaining notes are on the crystal's structure and ground state.", "r²SCAN can give a metal moments that are too large, or that the real one lacks, and can choose the wrong order.", "r²SCAN's large moments on Mn made several metals' volumes over 5% too large in our tests."], "caution": "The crystal's structure or ground state is in some doubt; see the notes after the results.", "values": {"log_moment_slope_with_log_volume": 1.11, "hydrostatic_bulk_modulus_GPa": 137}, "structure": {"cell": {"a": 11.878, "b": 4.714, "c": 5.213, "beta": 97.23}, "sites": [["Mn", "4e", 0, 0.0834, 0.25], ["Mn", "8f", 0.1017, 0.4117, 0.9188], ["Mn", "8f", 0.2082, 0.0835, 0.3123], ["C", "8f", 0.104, 0.186, 0.5817]], "relaxed_in": "r²SCAN", "starting_structure": "a measured one from the Crystallography Open Database"}, "ground_state": {"method": "r²SCAN", "program": "dft", "energy_above_hull_meV_per_atom": 78, "magnetic_order": "ferrimagnetic"}, "notes_on_the_results": {"notes": ["With 2% less and more volume (steps of 0.02 in ln V), and the shape and atoms relaxed, in the same magnetic order, the pressure changes by +2.87 and −2.63 GPa, which is a bulk modulus of 137 GPa. Each 1% of volume changes a by 0.43%, b by 0.31% and c by 0.25%, and the angles too.", "The integral of the spin density's size, which is 2.24 μB per atom, changes by −2.27% when squeezed and by +2.17% when stretched, so d ln m/d ln V is 1.11. The net moment changes by −0.013 and +0.016 μB per formula unit.", "The remaining notes are on the crystal's structure and ground state.", "Its volume ends 7% larger than in the measured structure from which it began, which is beyond the usual error."]}, "run_times": {"this_property": ["r²SCAN relaxation in a fixed cell, 7 runs (14 atoms, 720 k-points, spin-polarised): from 84 s (3 steps) to 3.8 min (2 steps) on 16 vCPUs (AMD EPYC), summing to 18 min."]}}